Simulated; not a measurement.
{"formula": "Li3BS3", "space_group": "Pnma", "property": "point defect", "of": {"defect": "Si on B's site"}, "method": {"name": "DD-RSH-CAM supercell at one k-point, with the atoms held where r²SCAN left them after a search in PBEsol, and corrected for its size", "program": "VASP 6.6.1, with our DFT code for the band gap and the permittivities, and pydefect 0.10.1 for the correction", "known_error": "Seventeen donors' levels were 0.19 eV from measured ones on average, but the six deeper than 0.1 eV were 0.4 off and the worst 1.7."}, "notes": ["Charges from +1 to −1 were calculated, in a supercell of 56 atoms whose images lie 10.2 Å apart. There, at one mean-value k-point, away from Γ, VASP relaxed eleven defect structures with PBEsol, and then, with r²SCAN, the best at each charge that the defect held. A relaxation stops, often at its first step in the second functional, once it is predicted to gain under 4 meV more in the first or 8 meV in the second, and that gain is counted. One that runs out of steps may have up to 50 meV left. The size correction (after Kumagai and Oba) uses a static permittivity of 5.4 to 7.3 by axis.", "Only the nearest neighbours are listed, so longer bonds may be left out.", "The remaining notes are on the crystal's structure and ground state.", "The gap in r²SCAN is typically 20 to 30% too narrow, by our tests."], "caution": "The crystal's structure or ground state is in some doubt; see the notes after the results.", "values": {"host_band_gap_eV": 5.45, "stable_charges": [1, 0, -1], "transition_levels": [{"charges": "+1/0", "above_valence_band_eV": 2.75, "below_conduction_band_eV": 2.71}, {"charges": "0/-1", "above_valence_band_eV": 3.61, "below_conduction_band_eV": 1.84}]}, "structure": {"cell": {"a": 8.117, "b": 10.099, "c": 6.164}, "sites": [["Li", "4c", 0.0045, 0.25, 0.0479], ["Li", "8d", 0.17, 0.5095, 0.6039], ["B", "4c", 0.3809, 0.25, 0.8824], ["S", "4c", 0.2976, 0.25, 0.1584], ["S", "8d", 0.078, 0.5939, 0.2417]], "relaxed_in": "r²SCAN", "starting_structure": "a measured one from the Crystallography Open Database"}, "ground_state": {"method": "r²SCAN", "program": "our DFT code", "energy_above_hull_meV_per_atom": 0, "magnetic_order": "none"}, "notes_on_the_results": {"notes": ["VASP then ran DD-RSH-CAM on three of the defect's structures and on the perfect cell, with the atoms held. Those are the states that were stable in r²SCAN or might become so, and the hybrid hasn't tested any other charge. The valence-band top is the perfect cell's highest level, moved by r²SCAN's step from its k-point to the true top, and the gap of 5.5 eV is DD-RSH-CAM's by our DFT code. DD-RSH-CAM's share of exact exchange falls from 100% at short range to 28% at long range, which is the inverse of the crystal's electronic permittivity, and is half way between at 0.4 Å.", "As the Fermi level rises through the gap, the defect's charge goes from +1 to 0, then −1. (+1/0) lies 2.75 eV above the valence-band top and 2.71 eV below the conduction-band bottom. (0/−1) lies 3.61 eV above the valence-band top and 1.84 eV below the conduction-band bottom.", "Counting from the valence-band top, the study from r²SCAN's energies, in HSE06's gap of 4.1 eV, has (+1/0) at 1.97 eV; (0/−1) at 2.84 eV. That puts (+1/0) 2.17 eV and (0/−1) 1.29 eV below HSE06's conduction-band bottom.", "At a charge of +1, it has 3 S at 2.02 Å, where B had 3 S at 1.83 Å. At a charge of 0, with one unpaired electron and 53% of the atoms' spin on one Si, it has 3 S at 2.11 Å, where B had 3 S at 1.83 Å, and lies 0.6 Å off the site. At a charge of −1, it has 3 S at 2.25 Å, where B had 3 S at 1.83 Å, and lies 1.0 Å off the site.", "The remaining notes are on the crystal's structure and ground state.", "Only estimates put some other structures of this formula higher, so one may still be lower. They rest partly on a stored DFT result in ABINIT's r²SCAN, shifted by a fit to the scale of our DFT code's r²SCAN, and partly on a structure that a learned potential relaxed, and DFT didn't."]}, "run_times": {"this_property": ["Our DFT code, r²SCAN DFPT permittivity and Born charges with their ground state (28 atoms, 24 k-points, further k-points of its own for the field's response): 14 s on 16 vCPUs (AMD EPYC).", "Our DFT code, RPA@r²SCAN dielectric matrix at one q-point with its ground state (28 atoms, 2 k-points, 2,108 empty bands, 100 eV screening cutoff): 87 s on 16 vCPUs (AMD EPYC).", "Our DFT code, DD-RSH-CAM single point (28 atoms, 12 k-points): 72 s on 16 vCPUs (AMD EPYC).", "Our DFT code, DD-RSH-CAM's screened stand-in single point with band energies (28 atoms, 12 k-points, bands at 4 k-points): 2.2 min on 16 vCPUs (AMD EPYC).", "Our DFT code, r²SCAN single point (28 atoms, 24 k-points): 9 s on 4 vCPUs (AMD EPYC).", "Our DFT code, HSE06 single point with band energies (28 atoms, 12 k-points, bands at 4 k-points): 93 s on 16 vCPUs (AMD EPYC).", "Our DFT code, r²SCAN single point with band energies (28 atoms, 54 k-points, bands at 4 k-points): 5 s on 16 vCPUs (AMD EPYC).", "Our DFT code, r²SCAN DFPT Γ-point phonons, permittivity and Born charges with their ground state (28 atoms, 24 k-points, further k-points of its own for the field's response): 48 s on 16 vCPUs (AMD EPYC).", "pydefect, finite-size charge corrections, 12 runs: 2 to 8 s each on 4 vCPUs, summing to 58 s.", "Its runs, timed or not, include those on the perfect crystal, and the semilocal search for the defect's structures."]}}